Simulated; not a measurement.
{"formula": "Ba6YCu3O11", "space_group": "Cm", "property": "electric field gradients and quadrupole couplings", "method": {"name": "r²SCAN", "program": "dft", "known_error": "In our tests on 74 crystals, none a known magnet or with a U, 83 quadrupole couplings lay typically 10% from the measured ones, but small ones can be far off, and in four salts with nearly degenerate d orbitals Fe's Mössbauer splittings were mostly 1.6 to 3 times too large."}, "notes": ["The gradients are for atoms at rest. Vzz is the tensor's principal value of largest size. A coupling is the size of eQVzz/h, for the isotope's tabulated quadrupole moment Q (Stone, IAEA, INDC(NDS)-0833, 2021). A site's number counts its element's sites in the structure's order.", "The gradients are those of the magnetic state, whose order, uneven filling of the orbitals or slight distortion can give a site a gradient or an asymmetry that the structure's symmetry forbids. Where it makes a site's atoms differ, the largest is given. An NQR line leaves out the hyperfine field of that order, which would split it.", "The remaining notes are on the crystal's structure and ground state.", "r²SCAN can choose the wrong magnetic order, or give one to a crystal that really has none."], "caution": "Some of these results are doubtful; see the notes after them.", "structure": {"cell": {"a": 22.136, "b": 4.038, "c": 8.074, "beta": 100.5}, "sites": [["Ba", "2a", 0, 0, 0], ["Ba", "2a", 0.0003, 0, 0.4938], ["Ba", "2a", 0.1802, 0, 0.087], ["Ba", "2a", 0.1797, 0, 0.5863], ["Ba", "2a", 0.8083, 0, 0.4003], ["Ba", "2a", 0.8084, 0, 0.9014], ["Y", "2a", 0.401, 0, 0.697], ["Cu", "2a", 0.3906, 0, 0.192], ["Cu", "2a", 0.5971, 0, 0.295], ["Cu", "2a", 0.5974, 0, 0.7957], ["O", "2a", 0.3002, 0, 0.1468], ["O", "2a", 0.2976, 0, 0.6456], ["O", "2a", 0.3989, 0, 0.4187], ["O", "2a", 0.3989, 0, 0.9736], ["O", "2a", 0.5132, 0, 0.2531], ["O", "2a", 0.5141, 0, 0.754], ["O", "2a", 0.5966, 0, 0.0457], ["O", "2a", 0.5962, 0, 0.5441], ["O", "2a", 0.684, 0, 0.8402], ["O", "2a", 0.6842, 0, 0.3372], ["O", "2a", 0.92, 0, 0.7071]], "relaxed_in": "r²SCAN", "starting_structure": "a calculated one from the Alexandria database"}, "values": {"sites": {"Ba1": {"Vzz_1e21_V_per_m2": 14.0, "asymmetry": 0.45, "isotope": "137Ba", "quadrupole_coupling_size_MHz": 80.1, "highest_NQR_line_MHz": 41.4}, "Ba2": {"Vzz_1e21_V_per_m2": 13.8, "asymmetry": 0.49, "isotope": "137Ba", "quadrupole_coupling_size_MHz": 78.7, "highest_NQR_line_MHz": 40.9}, "Ba3": {"Vzz_1e21_V_per_m2": -12.2, "asymmetry": 0.49, "isotope": "137Ba", "quadrupole_coupling_size_MHz": 69.5, "highest_NQR_line_MHz": 36.1}, "Ba4": {"Vzz_1e21_V_per_m2": 12.2, "asymmetry": 0.57, "isotope": "137Ba", "quadrupole_coupling_size_MHz": 69.4, "highest_NQR_line_MHz": 36.5}, "Ba5": {"Vzz_1e21_V_per_m2": -7.06, "asymmetry": 0.66, "isotope": "137Ba", "quadrupole_coupling_size_MHz": 40.3, "highest_NQR_line_MHz": 21.6}, "Ba6": {"Vzz_1e21_V_per_m2": -7.17, "asymmetry": 0.62, "isotope": "137Ba", "quadrupole_coupling_size_MHz": 40.9, "highest_NQR_line_MHz": 21.7}, "Y": {"Vzz_1e21_V_per_m2": -18.4, "asymmetry": 0.26}, "Cu1": {"Vzz_1e21_V_per_m2": 7.29, "asymmetry": 0.96, "Vzz_axis": "towards a neighbouring O", "isotope": "63Cu", "quadrupole_coupling_size_MHz": 38.8, "highest_NQR_line_MHz": 22.2}, "Cu2": {"Vzz_1e21_V_per_m2": 6.37, "asymmetry": 0.05, "Vzz_axis": "along c (towards a neighbouring O)", "isotope": "63Cu", "quadrupole_coupling_size_MHz": 33.9, "highest_NQR_line_MHz": 17.0}, "Cu3": {"Vzz_1e21_V_per_m2": 7.23, "asymmetry": 0.06, "Vzz_axis": "along c (towards a neighbouring O)", "isotope": "63Cu", "quadrupole_coupling_size_MHz": 38.5, "highest_NQR_line_MHz": 19.2}, "O1": {"Vzz_1e21_V_per_m2": 8.12, "asymmetry": 0.36, "isotope": "17O", "quadrupole_coupling_size_MHz": 5.02, "highest_NQR_line_MHz": 1.47}, "O2": {"Vzz_1e21_V_per_m2": -2.14, "asymmetry": 0.43, "isotope": "17O", "quadrupole_coupling_size_MHz": 1.32, "highest_NQR_line_MHz": 0.384}, "O3": {"Vzz_1e21_V_per_m2": 4.9, "asymmetry": 0.38, "isotope": "17O", "quadrupole_coupling_size_MHz": 3.03, "highest_NQR_line_MHz": 0.886}, "O4": {"Vzz_1e21_V_per_m2": 4.95, "asymmetry": 0.39, "isotope": "17O", "quadrupole_coupling_size_MHz": 3.06, "highest_NQR_line_MHz": 0.894}, "O5": {"Vzz_1e21_V_per_m2": 12.9, "asymmetry": 0.42, "isotope": "17O", "quadrupole_coupling_size_MHz": 7.97, "highest_NQR_line_MHz": 2.31}, "O6": {"Vzz_1e21_V_per_m2": 10.1, "asymmetry": 0.29, "isotope": "17O", "quadrupole_coupling_size_MHz": 6.25, "highest_NQR_line_MHz": 1.84}, "O7": {"Vzz_1e21_V_per_m2": 18.7, "asymmetry": 0.39, "isotope": "17O", "quadrupole_coupling_size_MHz": 11.6, "highest_NQR_line_MHz": 3.38}, "O8": {"Vzz_1e21_V_per_m2": 18.7, "asymmetry": 0.36, "isotope": "17O", "quadrupole_coupling_size_MHz": 11.6, "highest_NQR_line_MHz": 3.39}, "O9": {"Vzz_1e21_V_per_m2": 8.41, "asymmetry": 0.44, "isotope": "17O", "quadrupole_coupling_size_MHz": 5.2, "highest_NQR_line_MHz": 1.51}, "O10": {"Vzz_1e21_V_per_m2": 8.25, "asymmetry": 0.47, "isotope": "17O", "quadrupole_coupling_size_MHz": 5.11, "highest_NQR_line_MHz": 1.47}, "O11": {"Vzz_1e21_V_per_m2": -5.17, "asymmetry": 0.02, "isotope": "17O", "quadrupole_coupling_size_MHz": 3.2, "highest_NQR_line_MHz": 0.961}}}, "ground_state": {"method": "r²SCAN", "program": "dft", "energy_above_hull_meV_per_atom": 47, "magnetic_order": "antiferromagnetic"}, "notes_on_the_results": {"notes": ["By Löwdin's projections, Cu1's d orbitals hold 9.31 electrons, and dxy + dx²−y² − (dxz + dyz)/2 − dz² is +0.12, with z along the axis of Vzz; Cu2's d orbitals hold 9.30 electrons, and dxy + dx²−y² − (dxz + dyz)/2 − dz² is +0.17, with z along the axis of Vzz; Cu3's d orbitals hold 9.29 electrons, and dxy + dx²−y² − (dxz + dyz)/2 − dz² is +0.17, with z along the axis of Vzz. These counts move charge from anions to cations, so they compare only between sites with like neighbours, and to about 0.03 electron. A positive imbalance makes Vzz more positive, but uneven p orbitals, which aren't counted, often outweigh it.", "Where the asymmetry is near 1, Vzz's sign and axis say little.", "The remaining notes are on the crystal's structure and ground state.", "Without a U, the gap in r²SCAN of a compound with moments on an open d shell can be several times too narrow."]}, "run_times": {"this_property": ["r²SCAN single point with electric field gradients (42 atoms, 144 k-points, spin-polarised): 14 min on 16 vCPUs (AMD EPYC).", "r²SCAN single point (42 atoms, 144 k-points, spin-polarised): 13 min on 16 vCPUs (AMD EPYC).", "Together these used 7.3 vCPU-hours."]}}